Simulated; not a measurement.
{"formula": "HgGeS", "space_group": "Pmmn", "property": "Seebeck coefficient against doping and temperature", "of": {"carriers": "holes"}, "method": {"name": "Boltzmann equation at a constant relaxation time, on HSE06's bands with spin–orbit coupling, as our own script fitted them to its levels and r²SCAN's", "program": "The DFT code and BoltzTraP2 26.3.1", "known_error": "In our tests on five undoped semimetals at 300 K, it had the wrong sign in two, and missed the measured coefficients by 8 to 79 μV/K, while it gave another, Fe₂VAl, a false gap of about 1 eV. In later tests with the DFT code on ScAs and WSi₂, whose bands overlap by over 1 eV, it had the right signs, and missed their small coefficients by up to 7 μV/K. Our only test on a doped crystal whose bands overlap by over 0.1 eV in r²SCAN was Cu₃SbSe₄, which is really a semiconductor, and there it missed measured coefficients by up to 370 μV/K."}, "notes": ["BoltzTraP2 interpolated the bands from 601 k-points that symmetry leaves distinct, and misses further points near the edges by about 3 meV.", "Each mass is that of one parabolic band with as many holes and the same conductivity or Seebeck coefficient. Those are of the holes alone, and count the undoped crystal's own among them.", "The values without an axis are for grains of all orientations side by side.", "While one sign of carrier conducts, the coefficient depends on how the relaxation time changes with energy, and not on its length. The second set of values has scattering in proportion to the density of states, which in doped crystals missed measurements by more, nearly always falling short, and sometimes had the wrong sign. Among undoped semimetals it had the measured sign in CoSi, NbP, NbAs, TaAs and ScAs, but on r²SCAN's bands not in Fe₂VAl.", "Doping only moves the Fermi level in the static crystal's bands, which is crude at 10²¹ per cm³. Phonon drag and polarons are left out, and whether the crystal can be so doped or so heated isn't calculated."], "caution": "Some of these results are doubtful; see the notes after them.", "structure": {"origin_choice": 2, "cell": {"a": 3.516, "b": 5.369, "c": 7.551}, "sites": [["Hg", "2a", 0.25, 0.25, 0.0412], ["Ge", "2b", 0.25, 0.75, 0.6125], ["S", "2a", 0.25, 0.25, 0.6069]], "relaxed_in": "r²SCAN+rVV10", "starting_structure": "a calculated one from the Alexandria database"}, "values": {"net_doping_per_cm3": [1e+18, 1e+19, 1e+20, 1e+21], "seebeck_coefficient_microvolt_per_K": {"300 K": [-3, -3, 4, 15], "600 K": [-5, -3, 9, 29], "900 K": [-10, -8, 7, 41]}, "seebeck_coefficient_with_scattering_by_density_of_states_microvolt_per_K": {"300 K": [-16, -15, -7, 8], "600 K": [-19, -18, -9, 16], "900 K": [-12, -11, -3, 22]}, "seebeck_coefficient_by_axis_microvolt_per_K": {"a": {"300 K": [-14, -14, -10, 14], "600 K": [-27, -27, -19, 26], "900 K": [-42, -41, -31, 33]}, "b": {"300 K": [9, 10, 20, 14], "600 K": [23, 24, 39, 29], "900 K": [32, 33, 48, 43]}, "c": {"300 K": [-1, -1, 5, 16], "600 K": [-5, -4, 6, 32], "900 K": [-18, -16, -1, 46]}}, "conductivity_over_relaxation_time_1e18_per_ohm_m_s": {"300 K": [36, 36, 36, 84], "600 K": [39, 39, 39, 82], "900 K": [44, 44, 44, 81]}, "conductivity_over_relaxation_time_by_axis_1e18_per_ohm_m_s": {"a": {"300 K": [46, 46, 43, 63], "600 K": [49, 48, 46, 62], "900 K": [53, 53, 50, 62]}, "b": {"300 K": [37, 37, 40, 140], "600 K": [41, 42, 45, 130], "900 K": [48, 48, 51, 130]}, "c": {"300 K": [25, 25, 25, 50], "600 K": [27, 27, 27, 50], "900 K": [30, 30, 29, 50]}}, "undoped_seebeck_coefficient_microvolt_per_K": {"300 K": -3, "600 K": -5, "900 K": -10}, "undoped_seebeck_coefficient_with_scattering_by_density_of_states_microvolt_per_K": {"300 K": -16, "600 K": -19, "900 K": -12}, "undoped_seebeck_coefficient_by_axis_microvolt_per_K": {"a": {"300 K": -14, "600 K": -27, "900 K": -43}, "b": {"300 K": 9, "600 K": 22, "900 K": 32}, "c": {"300 K": -1, "600 K": -5, "900 K": -18}}, "undoped_conductivity_over_relaxation_time_1e18_per_ohm_m_s": {"300 K": 36, "600 K": 39, "900 K": 44}, "undoped_conductivity_over_relaxation_time_by_axis_1e18_per_ohm_m_s": {"a": {"300 K": 46, "600 K": 49, "900 K": 53}, "b": {"300 K": 37, "600 K": 41, "900 K": 48}, "c": {"300 K": 25, "600 K": 27, "900 K": 30}}, "undoped_carriers_of_each_sign_per_cm3": {"300 K": 1.6e+20, "600 K": 1.7e+20, "900 K": 2e+20}, "fermi_level_below_the_valence_band_top_eV": {"300 K": [0.25, 0.26, 0.29, 0.61], "600 K": [0.25, 0.25, 0.29, 0.6], "900 K": [0.25, 0.25, 0.28, 0.6]}, "conductivity_mass_in_electron_masses": {"300 K": [0.27, 0.27, 0.28, 0.34], "600 K": [0.28, 0.28, 0.28, 0.34], "900 K": [0.29, 0.29, 0.29, 0.36]}, "seebeck_mass_in_electron_masses": {"300 K": [0.53, 0.53, 0.59, 0.49], "600 K": [0.56, 0.56, 0.6, 0.51], "900 K": [0.58, 0.58, 0.6, 0.51]}, "highest_power_factor_over_relaxation_time_1e10_W_per_m_K2_s": {"300 K": 3.8, "600 K": 9.9, "900 K": 15}, "doping_at_that_power_factor_per_cm3": {"300 K": 6e+20, "600 K": 7e+20, "900 K": 8e+20}, "seebeck_coefficient_at_that_power_factor_microvolt_per_K": {"300 K": 26, "600 K": 40, "900 K": 47}, "overlap_of_these_bands_eV": 0.44}, "ground_state": {"method": "r²SCAN+rVV10", "program": "dft", "energy_above_hull_meV_per_atom": 83, "magnetic_order": "none"}, "notes_on_the_results": {"notes": ["The bands are r²SCAN's, corrected by a fit to HSE06's own levels at 74 k-points. Near the edges the fit misses a point that is left out of it by about 9 meV, on average.", "The bands have an overlap of 0.44 eV, against an overlap of 0.32 eV in r²SCAN with spin–orbit coupling. A narrow gap or an overlap can change much with the method, and these results with it.", "Within 0.3 eV of their top, the valence bands have maxima at a point near k = (0.19, 0, 0) (2 valleys). Here k is in the reciprocal axes of the conventional cell. Valleys with a barrier of under 15 meV between them count as one.", "If the real crystal has a gap, even HSE06 may leave it too narrow or closed, since the structure was relaxed without one, which can move the bonds that set it.", "The undoped crystal's own electrons and holes change the coefficient by 10 μV/K or more up to 10²⁰ per cm³ at 300 K, up to 10²⁰ at 600 K and up to 10²⁰ at 900 K, and the second set's often at heavier doping and lower temperature too. Those values, of which some even have their sign reversed, hang on the overlap, and on giving electrons and holes the same relaxation time.", "The undoped values hang on the overlap, and the coefficient above all on the assumption that electrons and holes have the same relaxation time.", "The highest power factor is sought among the dopings of 10¹⁷ to 10²¹ per cm³ that give the coefficient the carriers' own sign, and leave the Fermi level within 0.5 eV of the overlap. At 300, 600 and 900 K its coefficient is under 100 μV/K in size, so the carriers' own conduction of heat would leave a poor thermoelectric.", "The remaining notes are on the crystal's structure and ground state.", "The crystal's relaxation began in space group P2_1/m with 6 atoms in the primitive cell, and ended within 0.03 Å of the higher symmetry of space group Pmmn."]}, "run_times": {"this_property": ["r²SCAN single point, 2 runs (6 atoms): 5 s (60 k-points) and 17 s (616 k-points) on 4 vCPUs (AMD EPYC).", "r²SCAN single point with band energies, 2 runs (6 atoms, 320 k-points): 11 s (bands at 421 k-points) and 21 s (bands at 1,436 k-points) on 16 vCPUs (AMD EPYC).", "r²SCAN single point with band energies (6 atoms, 320 k-points, bands at 29 k-points): 12 s on 4 vCPUs (AMD EPYC).", "r²SCAN+SOC single point with band energies, 8 runs (6 atoms, 360 k-points): from 13 s (bands at 9 k-points) to 33 s (bands at 152 k-points) on 16 vCPUs (AMD EPYC), summing to 2.9 min.", "Gaussian-process model of a hybrid's correction to the bands, 4 runs: 1 to 2 s each on 4 vCPUs (AMD EPYC), summing to 5 s.", "HSE06+SOC single point with band energies, 3 runs (6 atoms, 36 k-points, light settings): from 54 s (bands at 18 k-points) to 68 s (bands at 22 k-points) on 16 vCPUs (AMD EPYC), summing to 3.1 min.", "BoltzTraP2, band interpolation and Boltzmann transport (6 atoms, 6 bands, 601 irreducible k-points): 6 s on 4 vCPUs (AMD EPYC).", "BoltzTraP2, band interpolation and search for valleys (6 atoms, 6 bands, 601 irreducible k-points): 4 s on 4 vCPUs (AMD EPYC).", "Together these used 1.8 vCPU-hours."]}}